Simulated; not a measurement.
{"what": "Modifying a surface, as before an etch: N replaced by 3 F, on AlN(0001), with three F for every four top Al atoms", "coverage": "6 exchanges in the cell, which is 6.0 per nm², or 1/2 for each (1×1) cell of the unreconstructed face", "series": "The coverage changes, through 1, 2, 3, 4 and 6 in the cell.", "method": "Plane-wave PAW DFT in our DFT code, with a smooth cutoff centred on 570 eV, a Γ-centred 2×2 mesh, a dipole correction, and Gaussian smearing of 0.02 eV, extrapolated to zero. Slabs and gases were relaxed in r²SCAN+rVV10. RPBE, rev-vdW-DF2 and HSE06 are single points on the r²SCAN+rVV10 structures and lattice, and of those only rev-vdW-DF2 has dispersion. The cell keeps the untreated lattice, so a modified layer can be strained. Energies have no zero-point, thermal or spin–orbit terms, and none is a barrier. Each slab's energy had a search for lower electronic states, spin-polarised ones included (a lighter one in HSE06). Each gas is the lowest of a few shapes, in each functional's own lowest spin, which needn't be the measured ground state.", "starting_surface": "Al₄₈F₉H₉N₄₈, over 100.1 Å². The slab was cut from the bulk crystal, with 4 bilayers, and H on three in four of the back's N atoms, which fills its bands. The lowest 2 bilayers and those H are held. The top's arrangement is the lowest in DFT of several that annealing with the learned potential PET-MAD-S proposed. The slab is undoped, so the field of the crystal's spontaneous polarisation isn't screened by carriers. Its lowest empty level lies at its back, which narrows its gap and can take an adsorbate's electron. In the pattern that was calculated for this cell, two F in three lean into uneven bridges.", "search": "Basin hopping with short anneals, on the learned potentials PET-MAD-XS and PET-MAD-S (1.6), which have no spin, tried 12,502 structures, with the added atoms on the surface, in its bonds and beneath it. From the lowest, 400 more were tried on another learned potential. The lowest structures on like materials were also tried here, first on a learned potential. The surface's own atoms could move, but none was added or lost beyond the exchange, which fixes only the net composition. A structure didn't count if a molecule had come off, if two like added atoms had bonded, if one lay among the held atoms, or if it stood over 6 Å above the starting top. DFT calculated 20 of them and relaxed 15, with PET-MAD-S choosing the optimiser's steps. The lowest in this cell needn't be the real surface's form, nor one that it can reach.", "known_errors": "This surface's values haven't been checked against measurements. On elemental metals, r²SCAN+rVV10 overbound 14 measured adatoms by a mean 12% of their bonds (0.41 eV), and RPBE erred by 5%. Against nine measured enthalpies of reactions among main-group gases, the bare electronic energies were off by a mean 2% (0.16 eV) in r²SCAN+rVV10, 8% in RPBE, 5% in rev-vdW-DF2 and 2% in HSE06. Against four of tungsten's fluorides, which also lack spin–orbit coupling, r²SCAN+rVV10 overbound by a mean 7% (0.9 eV). Removal energies haven't been checked against measurements, and aren't etch rates. They can jump by several eV between coverages, with how well the hole heals. Of about 1,600 whose remaining atoms another calculation also reached, a fifth were over 10% lower with the rest in its lowest known form. RPBE's removal energies can be far below the others'. In one test each on Si, TiN and HfO₂, relaxing the slabs in RPBE at its own volume raised them by 1, 5 and 19% (up to 0.65 eV), which closed under a fifth of that difference. A second search, twice as hard and from another seed, ended over 0.05 eV a cell above or below the first in 3 of 78 plain overlayers, and in 33 of 76 rebuilt layers. Those 33 differed by a median 3% of the mean reaction energy (0.04 eV), and four by over 10%. On the same structures and one k-point, VASP differed from our DFT code by a mean 0.7% in both 173 reaction energies (0.01 eV) and 100 removal energies (0.03 eV). Lower structures can still have been missed. A rebuilt layer's shift of levels depends on the structure that its search ended in, which all the methods share. In 76 such layers a second search moved it by a mean 22% (0.24 eV) in r²SCAN+rVV10, and by up to 2 eV, with a change of sign. It moved 78 plain overlayers' shifts by a mean 4%, and seven of those by 0.05 to 0.5 eV.", "lowest_structure_in_r²SCAN+rVV10": "Back bonds broken in the cell, besides those of the atoms that were exchanged: 3 (2 of them to the starting surface's bridging OH, NHₓ or F). Added atoms that lie beneath a neighbour: 8. Atoms other than H, N, O, S and halogens that lie over 1.2 Å from the starting places that they best match: 4 Al (up to 3.6 Å; 3 lifted by over 1.5 Å, and at most 2.4). New bonds among the surface's own atoms: 2 Al–F.", "reaction_energies_eV (negative is downhill)": [{"reaction": "N(surface) + 3 HF(g) → 3 F(surface) + NH₃(g)", "mean_from_the_starting_surface": {"r²SCAN+rVV10": -4.5, "RPBE": -3.21, "rev-vdW-DF2": -3.88, "HSE06": -3.88}, "methods_on_its_sign": "they agree", "mean_from_4_to_6_in_the_cell": {"r²SCAN+rVV10": -4.07, "RPBE": -2.9, "rev-vdW-DF2": -3.5, "HSE06": -3.52}}, {"reaction": "N(surface) + 3/2 F₂(g) → 3 F(surface) + 1/2 N₂(g)", "mean_from_the_starting_surface": {"r²SCAN+rVV10": -11.94, "RPBE": -10.5, "rev-vdW-DF2": -11.17, "HSE06": -11.5}, "methods_on_its_sign": "they agree"}], "taking_off_an_atom": {"about": "The energy to take one atom of the surface into the gas, alone or with ligands from within 5 Å. PET-MAD-S ranked up to 12 unlike atoms that have enough within that reach, mostly with only their own and the nearest others, and DFT relaxed what the easiest of those left behind. That had no further search, so each value is an upper bound on its reaction's energy in this cell. A lone atom was taken from a modified site. Bonds and moves are net changes, since a like atom can drop into the hole. Only these products were tried.", "from_this_surface": [{"leaves_as": "AlF₃(g)", "its_unpaired_electrons_in_r²SCAN+rVV10": 0, "energy_eV": {"r²SCAN+rVV10": 3.37, "RPBE": 1.02, "rev-vdW-DF2": 2.5, "HSE06": 2.43}, "methods_on_the_sign": "they agree", "bonds_cut": {"Al–F": 5}, "net_bonds_gained_by_the_rest": {"Al–F": 2}, "its_ligands": "It had 3 of its 3 ligands already.", "atoms_tried": 12, "largest_move_of_the_rest_Å": 1.03}]}, "the_modified_layer": {"about": "All in r²SCAN+rVV10, as means over each group. For the surface's own atoms, two numbers are the values before and after the modification. Bonds are judged by distance. A back bond joins two of the starting surface's atoms, other than H and terminal groups, and counts as broken once it's 25% longer or another atom has gone into it. ICOHP (more negative for a stronger covalent bond, and not a bond energy) and the bond order ICOBI come from our DFT code's own, still provisional projection, and compare only between bonds of the same elements. Bader's charges are left out where their basins are in doubt. Löwdin's depend on the projection, and show only trends. The starting surface already has atoms like the added ones, so which count as added, here and in the structure, goes only by matching their places, and differs from the net change. That also counts any contact that has only slipped across our limit for a bond, with hardly a move.", "added_atoms": [{"atoms": "8 F, bonded to 2 Al, with at least one of those over 0.6 Å above it", "height_over_those_Å": 0.17, "Bader_charge_e": -0.92, "Löwdin_charge_e": -0.45, "F–Al": {"length_Å": 1.81, "range_Å": [1.72, 2.0], "ICOHP_eV": -5.13, "ICOBI": 0.37}}, {"atoms": "6 F, bonded to 2 Al", "height_over_those_Å": 0.93, "Bader_charge_e": -0.89, "Löwdin_charge_e": -0.46, "F–Al": {"length_Å": 1.811, "range_Å": [1.73, 1.86], "ICOHP_eV": -5.11, "ICOBI": 0.37}}, {"atoms": "3 F, bonded to 1 Al", "height_over_those_Å": 1.48, "Bader_charge_e": -0.87, "Löwdin_charge_e": -0.53, "F–Al": {"length_Å": 1.641, "ICOHP_eV": -7.8, "ICOBI": 0.65}}, {"atoms": "1 F, bonded to 3 Al", "height_over_those_Å": 1.03, "Bader_charge_e": -0.92, "Löwdin_charge_e": -0.46, "F–Al": {"length_Å": 1.994, "range_Å": [1.88, 2.08], "ICOHP_eV": -3.29, "ICOBI": 0.24}}], "net_change_in_the_count_of_F_atoms, by_their_bonds_to_atoms_other_than_H": {"F with 2": 17, "F with 3": 1}, "lowest_and_highest_added_atom_over_the_starting_top_Å": [-3.18, 2.12], "mean_distance_to_the_nearest_like_added_atom_Å": {"F": 2.48}, "the_surface's_atoms": [{"atoms": "6 Al, bonded to 1 F of the added atoms", "rise_Å": 0.05, "Bader_charge_e": [2.51, 2.55], "change_of_Löwdin_charge_e": 0.09, "back_bonds_an_atom": {"before": 3.8, "kept": 2.7, "broken": 0.2, "lost_in_the_exchange": 1.0, "new": {"F": 0.2}}, "kept_back_bonds": {"to": "F, N", "length_Å": [1.894, 1.85], "ICOHP_eV": [-5.55, -6.03], "ICOBI": [0.592, 0.636]}}, {"atoms": "8 Al, bonded to 2 F of the added atoms", "rise_Å": 0.1, "Bader_charge_e": [2.52, 2.57], "change_of_Löwdin_charge_e": 0.09, "back_bonds_an_atom": {"before": 4.1, "kept": 3.0, "broken": 0.1, "lost_in_the_exchange": 1.0}, "kept_back_bonds": {"to": "F, N", "length_Å": [1.93, 1.895], "ICOHP_eV": [-5.08, -5.36], "ICOBI": [0.533, 0.533]}}, {"atoms": "1 lifted Al, bonded to 2 F of the added atoms", "rise_Å": 2.27, "Bader_charge_e": [2.52, 2.64], "change_of_Löwdin_charge_e": 0.45, "back_bonds_an_atom": {"before": 3.0, "kept": 0.0, "broken": 1.0, "lost_in_the_exchange": 2.0, "new": {"F": 1.0}}}, {"atoms": "1 Al, bonded to 3 F of the added atoms", "rise_Å": 1.31, "Bader_charge_e": [2.53, 2.61], "change_of_Löwdin_charge_e": 0.21, "back_bonds_an_atom": {"before": 4.0, "kept": 2.0, "lost_in_the_exchange": 2.0}, "kept_back_bonds": {"to": "F, N", "length_Å": [1.853, 1.832], "ICOHP_eV": [-5.38, -5.54], "ICOBI": [0.493, 0.493]}}, {"atoms": "1 lifted Al, bonded to 3 F of the added atoms", "rise_Å": 2.4, "Bader_charge_e": [2.52, 2.65], "change_of_Löwdin_charge_e": 0.29, "back_bonds_an_atom": {"before": 5.0, "kept": 2.0, "lost_in_the_exchange": 3.0}, "kept_back_bonds": {"to": "F", "length_Å": [2.113, 1.95], "ICOHP_eV": [-2.82, -3.84], "ICOBI": [0.245, 0.291]}}, {"atoms": "1 lifted Al, bonded to 4 F of the added atoms", "rise_Å": 2.18, "Bader_charge_e": [2.53, 2.65], "change_of_Löwdin_charge_e": 0.28, "back_bonds_an_atom": {"before": 4.0, "kept": 1.0, "lost_in_the_exchange": 3.0}, "kept_back_bonds": {"to": "F", "length_Å": [1.837, 1.795], "ICOHP_eV": [-5.15, -5.36], "ICOBI": [0.401, 0.38]}}], "broken_back_bonds_in_the_cell": 3}, "levels_eV": {"about": "The edges are the highest filled and lowest empty levels on the mesh, from the vacuum over the top face. The whole slab's are often states of its untreated back, so the upper half's take only levels with a third or more of their weight above about the starting slab's middle, and can jump by 1 eV or more as a level crosses that share. They are a thin slab's, which may be surface states, and aren't the bulk's ionisation energy or electron affinity.", "edges": {"r²SCAN+rVV10": {"before": {"whole_slab": [-8.36, -4.85], "upper_half": [-8.36, -3.7]}, "after": {"whole_slab": [-7.52, -4.87], "upper_half": [-7.52, -3.14]}}, "HSE06": {"before": {"whole_slab": [-9.02, -5.02], "upper_half": [-9.02, -3.43]}, "after": {"whole_slab": [-8.22, -5.08], "upper_half": [-8.22, -3.12]}}}, "rise_of_the_vacuum_level_over_the_held_atoms'_potential": {"r²SCAN+rVV10": 0.02, "RPBE": -0.01, "rev-vdW-DF2": -0.02, "HSE06": 0.06}}, "other_structures": {"others_that_r²SCAN+rVV10_relaxed_to_within_0.01_to_0.2_eV_a_cell": 1, "some_with_other_sites_or_bonds (which needn't be the next lowest)": [{"r²SCAN+rVV10_energy_above_this_one_eV_a_cell": 0.76, "added_atoms": "8 F bonded to 2 Al, with at least one of those over 0.6 Å above it; 5 F bonded to 1 Al; 5 F bonded to 2 Al. Broken bonds of the surface's own: 3. New ones: 2."}]}, "structure": {"about": "Relaxed in r²SCAN+rVV10, in Cartesian Å, and without its 57 deepest atoms.", "cell": [[10.752, 0.0, 0.0], [-5.376, 9.311, 0.0], [0.0, 0.0, 30.0]], "added": ["F 6.54 7.13 14.92", "F 5.87 1.05 14.82", "F 1.22 0.29 14.44", "F 1.33 3.06 13.93", "F 3.39 1.44 13.65", "F 4.33 4.52 12.71", "F -0.52 4.23 12.66", "F 6.36 6.56 12.46", "F 2.36 7.79 12.29", "F 8.05 1.79 12.27", "F 2.11 2.54 11.86", "F -1.51 8.88 10.36", "F 3.70 3.48 10.28", "F 0.41 1.86 10.25", "F 6.40 7.42 10.22", "F 6.41 1.72 10.21", "F 0.92 7.68 10.20", "F 2.70 1.46 9.63"], "others": ["Al -4.18 7.99 13.53", "Al 5.10 1.26 13.41", "Al 1.59 1.46 13.19", "F -2.28 7.65 13.04", "F 4.83 8.23 12.91", "F 2.01 5.38 12.86", "F -0.16 1.64 12.61", "F 5.73 2.49 12.42", "F -0.33 9.18 12.40", "F 7.70 4.49 12.37", "Al 1.21 3.97 12.32", "F 0.12 6.80 12.31", "F -3.73 9.28 12.18", "Al -1.21 7.69 11.64", "Al 3.88 7.94 11.42", "Al 1.71 6.37 11.32", "Al 7.17 3.08 11.29", "Al 9.53 1.61 11.15", "Al 7.20 5.84 11.14", "Al 4.49 4.83 11.09", "Al -0.96 4.66 10.95", "N 0.87 4.80 10.59", "N -1.86 6.25 10.56", "N 3.52 6.31 10.55", "N 6.17 4.54 10.41", "N 9.25 0.03 10.38", "N 8.87 3.18 10.38", "Al 0.92 4.67 8.68", "Al 3.52 0.09 8.63", "Al 3.57 6.23 8.62", "Al -1.80 6.25 8.61", "Al 0.95 1.56 8.61", "Al 9.03 0.01 8.61", "Al 3.53 3.03 8.56", "Al 6.24 4.61 8.55", "Al -1.78 3.11 8.53", "Al 6.25 7.71 8.47", "Al 6.32 1.56 8.46", "Al 0.89 7.78 8.43", "N -0.88 4.70 8.00", "N -0.92 7.81 7.97", "N 1.79 6.22 7.97", "N 4.44 4.64 7.96", "N 1.82 9.31 7.96", "N 7.17 6.17 7.95", "N -3.63 9.26 7.95", "N 4.54 1.55 7.95", "N 1.77 3.14 7.95", "N 4.48 7.73 7.94", "N -0.86 1.57 7.92", "N 7.18 3.11 7.91"]}, "beyond_DFT": {"method": "The RPA is exact exchange and the random-phase approximation's correlation on PBEsol's orbitals, in our DFT code, as single points without spin on the r²SCAN+rVV10 structures, and rSE adds renormalised single excitations. The slabs have one shifted k-point, or 2×2 where that needed a large correction, and 10 Å or more of vacuum, and the response a cutoff of 200 eV, with our DFT code's own corrections for the mesh and that cutoff. A 2×2 mesh moved three such energies by at most 2%, and six with large corrections by 1 to 22% (about 0.02 eV at most). 400 eV moved three on Si(100) by about 1%. These values haven't been checked against measurements.", "k_mesh": "1×1", "reaction": "N(surface) + 3 HF(g) → 3 F(surface) + NH₃(g)", "mean_from_the_starting_surface_eV": {"RPA": -4.09, "RPA+rSE": -4.32}}, "run_times": ["r²SCAN+rVV10 relaxation of the starting surface in our DFT code, with other functionals' single points (114 atoms): 636 s on 16 vCPUs (Intel Xeon).", "r²SCAN+rVV10 relaxations of a gas in our DFT code, with other functionals' single points, 5 runs (2 to 4 atoms): 56 to 1,851 s each on 8 vCPUs (AMD EPYC).", "relaxations with the treatment undone, on the learned potential PET-MAD-S (1.6): 250 s on 16 vCPUs (AMD EPYC 9755).", "HSE06 single points in our DFT code, from r²SCAN+rVV10's states, 2 runs (114 to 126 atoms): 40 to 60 s each on one H100.", "basin hopping on the learned potentials PET-MAD-XS and PET-MAD-S (1.6), 2 runs (126 atoms): 2,663 to 4,146 s each on 16 vCPUs (AMD EPYC, Intel Xeon).", "random changes to structures, with no calculation, 2 runs: 11 s each on 4 vCPUs (AMD EPYC).", "relaxations with a learned potential, and not DFT, 3 runs (126 atoms): 1 to 34 s each on one shared H100.", "r²SCAN+rVV10 relaxations of a coverage's candidates in our DFT code, with other functionals' single points (126 atoms): 1,606 s on 16 vCPUs (AMD EPYC).", "r²SCAN+rVV10 relaxations of the surfaces that products leave behind, in our DFT code, with other functionals' single points (122 atoms): 1,174 s on 16 vCPUs (Intel Xeon).", "the RPA on PBEsol's orbitals, in our DFT code, 2 runs (114 to 126 atoms): 42 to 52 s each on one H100.", "the RPA on PBEsol's orbitals, in our DFT code, 2 runs (2 to 4 atoms): 10 to 11 s each on one H200."]}